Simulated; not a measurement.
{"formula": "SrNbO3", "space_group": "R-3c", "property": "orbital make-up of the electronic states", "method": {"name": "r²SCAN, with Löwdin's projections of the states", "program": "our DFT code", "known_error": "In our tests on 61 crystals, our DFT code and VASP agreed within 0.05 eV on a centre and 1 point on a share nine times in ten, but another choice of orbitals often changes a share by 10 to 60% of itself, and typically moves a centre by 0.1 eV, or by 0.3 for an early metal's d and 0.7 for a metal's p."}, "notes": ["Our DFT code projects the states on free atoms' orbitals, made orthogonal by Löwdin's method, and our own script averages over energy, so counts and shares are approximate.", "A shell's centre is the mean energy of the middle 80% of its filled states, over all its element's atoms, and its marks are the means around their 10% and 90% points. Its count includes its share of the bonds, so a formally empty shell has one too.", "What a shell has below the lowest energy that is counted, as in the 2s bands of N, O and F, is left out, so its count can be short.", "Energies are from the Fermi level, and states are counted down to −12 eV. A shell may have gaps between its marks, so its centre is a mean and needn't be a level. Weight in a distant band can pull a mark far out, and the centre too.", "Densities of states are of both spins, and are converged to about 5%, except beside narrow peaks and in dips. Those at the Fermi level are averaged over about 0.1 eV, so beside a steep edge they take in its tail.", "The rest of the states lies in shells that aren't named, such as most elements' outer s, or in no orbital, as between the atoms. Most metals' empty p shells aren't projected on, so their neighbours' counts and shares take in part of that weight.", "The empty d shell of Sr is projected on for the shares, and not for the counts.", "The d shell of Sr is wide enough to take in part of the neighbours' states, so its weight at the Fermi level can be too high."], "structure": {"cell": {"a": 5.71, "c": 13.917}, "sites": [["Sr", "6a", 0, 0, 0.25], ["Nb", "6b", 0, 0, 0], ["O", "18e", 0.4659, 0, 0.25]], "relaxed_in": "r²SCAN", "starting_structure": "a calculated one from the Open Quantum Materials Database"}, "values": {"filled_shells": {"Nb 4d": {"electrons_per_atom": 3.0, "centre_eV": -5.55, "lower_mark_eV": -8.3, "upper_mark_eV": -0.3}, "O 2p": {"electrons_per_atom": 5.0, "centre_eV": -6.15, "lower_mark_eV": -8.0, "upper_mark_eV": -4.7}}, "states_at_the_fermi_level_per_eV_per_atom": 0.25, "mean_states_per_eV_per_atom_in_ranges_from_the_fermi_level": {"−1.5 to 0 eV": 0.13, "−0.3 to 0 eV": 0.23, "0 to 0.3 eV": 0.29, "0 to 1.5 eV": 0.47}, "shares_at_the_fermi_level_percent": {"Nb 4d": 81, "O 2p": 13, "Sr 4d": 3, "the rest": 2}, "states_at_the_fermi_level_per_eV_per_atom_of_its_element": {"Sr 4d": 0.043, "Nb 4d": 1.01, "O 2p": 0.056}}, "ground_state": {"method": "r²SCAN", "program": "our DFT code", "energy_above_hull_meV_per_atom": 2, "magnetic_order": "none"}, "notes_on_the_results": {"notes": ["Within 1.5 eV of the Fermi level the density of states, per eV and atom and averaged over about 0.1 eV, is highest (0.73) at +1.45 eV. Unaveraged, it is under 0.002, as in a gap or a very light band, from about −4.18 to −1.13 eV."]}, "run_times": {"this_property": ["Our DFT code, r²SCAN single point with density of states, 2 runs (10 atoms, 8×8×8 k-mesh, 14×14×14 k-mesh for the density of states): 14 to 15 s each on 16 vCPUs (AMD EPYC).", "Of these, the runs added for the analysis of the shells (methods run: r²SCAN) used 4.0 vCPU-minutes.", "Of these, the runs added for the analysis of the Fermi level (methods run: r²SCAN) used 3.7 vCPU-minutes.", "A calculation may also rest on runs that weren't added for it."]}}